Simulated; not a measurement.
{"formula": "BaTa2N4", "space_group": "Cc", "property": "band gap under pressure", "method": {"name": "r²SCAN, from cells of slightly less and more volume with the shape and atoms relaxed, at 0 K", "program": "dft", "known_error": "In our tests of r²SCAN on nine mostly stiff crystals without moments, the gap's dE/d ln V was on average 1.0 eV from the measured one and its dE/dP 7 meV per GPa, though a soft crystal's error per GPa can be many times that."}, "notes": ["The slopes leave out spin–orbit coupling, which can change them.", "The remaining notes are on the crystal's structure and ground state.", "The gap in r²SCAN is typically 20 to 30% too narrow, by our tests."], "caution": "Some of these results are doubtful; see the notes after them.", "structure": {"cell": {"a": 8.543, "b": 13.991, "c": 6.14, "beta": 132.33}, "sites": [["Ba", "4a", 0, 0.1111, 0], ["Ta", "4a", 0.0827, 0.4337, 0.7185], ["Ta", "4a", 0.266, 0.2245, 0.7566], ["N", "4a", 0.0222, 0.2399, 0.3421], ["N", "4a", 0.1903, 0.4821, 0.5446], ["N", "4a", 0.2236, 0.3175, 0.9411], ["N", "4a", 0.2824, 0.0967, 0.9079]], "relaxed_in": "r²SCAN", "starting_structure": "a calculated one from the Alexandria database"}, "values": {"gap_slope_with_pressure_meV_per_GPa": 1.8, "gap_slope_with_log_volume_eV": -0.05, "least_direct_gap_slope_with_log_volume_eV": null, "hydrostatic_bulk_modulus_GPa": 31.2}, "ground_state": {"method": "r²SCAN", "program": "dft", "energy_above_hull_meV_per_atom": 34, "band_gap_eV": 2.94, "band_gap_with_spin_orbit_eV": 2.89, "magnetic_order": "none"}, "notes_on_the_results": {"notes": ["With 2% less and more volume (steps of 0.02 in ln V), and the shape and atoms relaxed, the pressure changes by +0.68 and −0.57 GPa, which is a bulk modulus of 31.2 GPa. Each 1% of volume changes a by −0.34%, b by 0.73% and c by 0.12%, and the angles too.", "The r²SCAN gap changes by 0 meV when squeezed and by −2 meV when stretched, so dE/d ln V is −0.05 eV and dE/dP is 1.8 meV per GPa. The two sides differ, so that slope is rough.", "The least direct gap changes by +13 meV when squeezed and by +3 meV when stretched. Those make no single slope. The squeezed side alone gives a dE/d ln V of −0.63 eV and the stretched side 0.14, and neither counts as a result.", "A slope of under 1 eV in the volume is within the method's error, so even its sign is unsure.", "The remaining notes are on the crystal's structure and ground state.", "The crystal lies 34 meV per atom above another structure of this formula, one from the Materials Project in space group Pa-3."]}, "run_times": {"this_property": ["r²SCAN relaxation in a fixed cell, 9 runs (14 atoms, 144 k-points): from 14 s (4 steps) to 28 s (5 steps) on 16 vCPUs (AMD EPYC), summing to 3.5 min.", "r²SCAN single point with band energies, 3 runs (14 atoms, 32 k-points): from 11 s (bands at 61 k-points) to 11 s (bands at 62 k-points) on 16 vCPUs (AMD EPYC), summing to 33 s.", "Together these used 65 vCPU-minutes."]}}